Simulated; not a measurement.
{"formula": "MnGaGe", "space_group": "P4/nmm", "property": "dilute substitutional solute", "of": {"solute": "As"}, "method": {"name": "r²SCAN supercell, relaxed in a fixed cell and corrected for its strain", "program": "dft", "known_error": "In pure non-magnetic metals, plain r²SCAN missed 22 measured heats of solution by 0.13 eV on average and up to 0.5, 32 changes of volume by 0.6 Å³ and up to 3.8, with transition metals' the worst, and 18 bindings with a vacancy by 0.07 eV and up to 0.2, and all three heats at saturation were 0.3 to 0.7 eV too high; no compound was checked; no magnet was checked in this functional."}, "notes": ["One atom of As took the place of one of Ge or Ga or Mn in an antiferromagnetic supercell of 48 atoms that repeats every 10.0 Å, and the atoms were relaxed in the fixed cell. Each of three unlike sites was calculated.", "The remaining notes are on the crystal's structure and ground state.", "r²SCAN can give a metal moments that are too large, or that the real one lacks, and can choose the wrong order.", "r²SCAN's large moments on Mn made several metals' volumes over 5% too large in our tests."], "values": {"replaces": "Ge", "heat_of_solution_from_its_element_eV": -0.29, "chemical_potential_of_the_replaced_atom_for_that_heat_from_its_element_eV": 0.0, "heat_of_solution_at_saturation_eV": 0.46, "change_of_volume_Å3_per_solute_atom": 2.3}, "structure": {"origin_choice": 2, "cell": {"a": 4.055, "c": 5.904}, "sites": [["Mn", "2a", 0.75, 0.25, 0], ["Ga", "2c", 0.25, 0.25, 0.2995], ["Ge", "2c", 0.25, 0.25, 0.7227]], "relaxed_in": "r²SCAN", "starting_structure": "a calculated one from the Materials Project"}, "ground_state": {"method": "r²SCAN", "program": "dft", "energy_above_hull_meV_per_atom": 41, "magnetic_order": "antiferromagnetic"}, "notes_on_the_results": {"notes": ["Its heat of solution on Ge is −0.29 eV, counted from black As (space group Cmce, not its usual form), so dissolving it gives off heat. By these energies the host lies above a mixture of other phases, and so can't grow in equilibrium. The conditions that those would set stand in for its growth, and of them the one that favours the solute most is taken, with a chemical potential, counted from the element at 0 K, of 0.00 eV for Ge, in equilibrium with elemental Ge. The heat would be 0.14 eV on Ga and 1.68 eV on Mn, in the growth that favours each. So those differences needn't be site preferences. The As prefers the site of Ge to that of Ga by 0.52 eV where the host is grown poorest in Ge or Mn, and the site of Ge to that of Ga by 0.43 eV where it is poorest in Ga. At saturation the heat on Ge is 0.46 eV, with chemical potentials, counted from the elements at 0 K, of −0.74 eV for As and 0.00 eV for Ge, in equilibrium with elemental Ge, solid MnGa from the Materials Project, solid GaAs from the Materials Project and solid Mn₅Ge₃ from the Materials Project. The higher the heat at saturation, the less dissolves. The host lies 41 meV per atom above its competing phases of other formulas, and is taken as level with them for the chemical potentials, which is a convention: setting them by the host and some of those phases could move a heat by many times that much.", "With the As on Ge, relaxing moves the nearest atoms: 5 Ga by 0.06 Å outwards on average; 4 Mn by 0.02 Å inwards. The As ends 0.02 Å off the site, and as nearest neighbours has 5 Ga at 2.54 to 2.95 Å and 4 Mn at 2.57 Å. By the cell's stress and the host's bulk modulus, each atom of As would swell the crystal by 2.3 Å³, or 14% of a mean atom's volume. The As has next to no moment.", "On Ga the As would change the volume by +2.5 Å³, and has 4 Mn at 2.57 Å and 5 Ge at 2.62 to 2.97 Å. On Mn it would change the volume by +10.4 Å³, and has 4 Mn at 2.71 Å, 4 Ge at 2.84 Å and 4 Ga at 2.85 Å.", "No site between the atoms was calculated. Each cell was relaxed again after the As had been pushed 0.3 Å off its place, so that no symmetry could hold it. That gained no more than 0.02 eV. A lower form may still have been missed. Zero-point motion and the entropy of vibrations are left out."]}, "run_times": {"this_property": ["Choice of a supercell: 3 s on 16 vCPUs (AMD EPYC).", "r²SCAN single point (6 atoms, 1,536 k-points, spin-polarised): 45 s on 4 vCPUs (AMD EPYC).", "r²SCAN single point, 2 runs (6 atoms, 1,536 k-points, spin-polarised): 36 to 40 s each on 4 vCPUs (AMD EPYC).", "r²SCAN single point, 3 runs (48 atoms, 192 k-points, spin-polarised): 2.5 to 3.2 min each on 16 vCPUs (AMD EPYC), summing to 8.9 min.", "r²SCAN relaxation in a fixed cell, 9 runs (48 atoms, 3×3×3 k-mesh, spin-polarised): from 52 s (4 steps) to 2.5 min (5 steps) on 16 vCPUs (AMD EPYC), summing to 15 min.", "Together these used 6.4 vCPU-hours.", "Its runs, timed or not, include those on the perfect crystal, but not any shared ones behind its elements' energies and its competing phases."]}}